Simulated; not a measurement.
{"formula": "CoGaRhO4", "space_group": "P4_122", "property": "magnetic ordering temperature, exchange couplings and magnons", "method": {"name": "r²SCAN+U (U = 2.3 eV on Co) fit to collinear orders' energies, with a classical Monte Carlo", "program": "The DFT code and UppASD 6.0.2", "known_error": "On oxides and fluorides with a U it was mostly too low, and came within a quarter of the measured ordering temperature for 7 of 9 in our first test but only 1 of 11 in a second, where it gave 0.1 to 2 times the measured one, and it was far too high for a ferromagnetic iodide."}, "notes": ["These values belong to the calculated collinear order, which may well not be the real one, and another order would have others.", "The couplings are from the energies of collinear orders, with the relaxed crystal held. 20 runs were made, in cells of up to 56 atoms. The k-meshes have 16 to 36 points.", "The model leaves out anisotropy, which can hold a collinear order against a small gain.", "The Curie–Weiss temperature is much rougher than an ordering temperature, and can have the wrong sign where couplings compete.", "A coupling's neighbours are the number of such pairs that an atom of its first site has, on average.", "With the same couplings, quantum spins S would have mean-field and Curie–Weiss temperatures (S + 1)/S times as large as these classical ones.", "With a U the couplings and magnons may still be too strong. Classical spins order too low, which can hide that in the temperature.", "The remaining notes are on the crystal's structure and ground state.", "In our tests on oxides, the gap in r²SCAN with a U missed measured ones by 0.5 eV on average, and was about as often too wide as too narrow.", "r²SCAN+U can choose the wrong magnetic order, or give one to a crystal that really has none."], "caution": "Some of these results are doubtful; see the notes after them.", "structure": {"cell": {"a": 5.971, "c": 8.431}, "sites": [["Co", "4c", 0.2536, 0.2536, 0.375], ["Ga", "4a", 0, 0.2431, 0], ["Rh", "4b", 0.5, 0.2429, 0], ["O", "8d", 0.0161, 0.2428, 0.7636], ["O", "8d", 0.2432, 0.4702, 0.9917]], "relaxed_in": "r²SCAN+U (U = 2.3 eV on Co)", "starting_structure": "a calculated one from the Open Quantum Materials Database"}, "values": {"neel_temperature_K": null, "mean_field_temperature_K": null, "curie_weiss_temperature_K": -31, "model_keeps_the_order": false, "magnon_bandwidth_meV": null, "mean_spins_with_what_they_induce_μB": {"Co": 3.0}, "chief_couplings": [{"pair": "Co–Co", "distance_Å": 3.62, "neighbours": 2, "spins": "opposed", "J_meV": -1.55}, {"pair": "Co–Co", "distance_Å": 3.69, "neighbours": 2, "spins": "opposed", "J_meV": -1.53}, {"pair": "Co–Co", "distance_Å": 5.92, "neighbours": 2, "spins": "parallel", "J_meV": -0.04}, {"pair": "Co–Co", "distance_Å": 5.97, "neighbours": 4, "spins": "parallel", "J_meV": -0.12}, {"pair": "Co–Co", "distance_Å": 5.97, "neighbours": 4, "spins": "parallel", "J_meV": -0.1}, {"pair": "Co–Co", "distance_Å": 6.01, "neighbours": 2, "spins": "parallel", "J_meV": -0.56}, {"pair": "Co–Co", "distance_Å": 6.98, "neighbours": 2, "spins": "opposed", "J_meV": 0.11}, {"pair": "Co–Co", "distance_Å": 6.98, "neighbours": 4, "spins": "opposed", "J_meV": 0.04}, {"pair": "Co–Co", "distance_Å": 7.01, "neighbours": 2, "spins": "opposed", "J_meV": -0.04}]}, "ground_state": {"method": "r²SCAN+U", "program": "dft", "energy_above_hull_meV_per_atom": 0, "magnetic_order": "antiferromagnetic"}, "notes_on_the_results": {"notes": ["They are fitted to E = −Σ J e·e over pairs of unit vectors, so a positive J favours parallel spins. There are 10 couplings, out to 7.0 Å, which take in those of longer bonds. Of the couplings, 1 is too small to tell from none, and taken as none. The fit misses the energies by 0.03 meV per spin, where those energies span 5.9 meV per spin. With only 7 of the couplings it misses by 0.10, so the others may be standing in for something else, and the results are rough.", "All of one atom's couplings add up to: Co +3.78 meV. In such a sum each counts as positive where it favours this order. In the model, parallel spins lie 5.9 meV per spin above this order, with the structure held.", "Cooled in UppASD, the model ends in a spiral or canted state, 0.10 meV per spin below this order. That gain is 4.8% of the cooled state's energy. In that state the Co–Co pairs at 3.62 Å that are opposed in this order have a mean cosine of −0.81, and the Co–Co pairs at 6.01 Å that are parallel in this order have a mean cosine of +0.31.", "In a classical Monte Carlo (UppASD) the cooled state orders at 3.2 K, against 15 K in mean field. Since that state isn't the collinear order that was calculated, neither of its temperatures is given as a value."]}, "run_times": {"this_property": ["r²SCAN+U single point, 2 runs (28 atoms, 36 k-points, spin-polarised): 34 to 41 s each on 4 vCPUs (Intel Xeon).", "r²SCAN+U single point, 18 runs (spin-polarised): from 13 s to 69 s (both of those: 56 atoms, 16 k-points) on 16 vCPUs, summing to 12 min.", "UppASD, classical Heisenberg Monte Carlo temperature scan with the model's ground state (4 spins and 48 couplings per cell, supercells of some thousands of spins): 18 s on 16 vCPUs (Intel Xeon).", "Together these used 3.5 vCPU-hours."]}}